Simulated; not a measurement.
{"formula": "Y2TeSe2", "space_group": "Immm", "property": "point defect", "of": {"defect": "Se on Te's site"}, "method": {"name": "DD-RSH-CAM supercell at one k-point, with the atoms held where r²SCAN+rVV10 left them after a search in PBEsol, and corrected for its size", "program": "VASP 6.6.1, with our DFT code for the band gap and the permittivities, and pydefect 0.10.1 for the correction"}, "notes": ["Charges from +2 to −2 were calculated, in a supercell of 50 atoms whose images lie 12.0 Å apart. There, at one mean-value k-point, away from Γ, VASP relaxed 16 defect structures with PBEsol, and then, with r²SCAN+rVV10, the best at each charge that the defect held. A relaxation stops, often at its first step in the second functional, once it is predicted to gain under 4 meV more in the first or 8 meV in the second, and that gain is counted. One that runs out of steps may have up to 50 meV left. The size correction (after Kumagai and Oba) uses a static permittivity of 11.9 to 16.4 by axis.", "An electron that might trap itself beside it wasn't sought.", "The remaining notes are on the crystal's structure and ground state.", "The gap in r²SCAN+rVV10 is typically 20 to 30% too narrow, by our tests.", "With spin–orbit coupling a gap in r²SCAN+rVV10 is usually too narrow, so it needn't be nearer the real one than the gap without."], "caution": "Some of these results are doubtful; see the notes after them.", "values": {"stable_charges": null, "transition_levels": null}, "structure": {"cell": {"a": 4.225, "b": 5.631, "c": 13.301}, "sites": [["Y", "4i", 0, 0, 0.1658], ["Te", "2b", 0, 0.5, 0.5], ["Se", "4j", 0.5, 0, 0.3096]], "relaxed_in": "r²SCAN+rVV10", "starting_structure": "a calculated one, made by putting other elements into a structure from the Materials Project or the Crystallography Open Database and relaxing it with the learned potential PET-OMat"}, "ground_state": {"method": "r²SCAN+rVV10", "program": "our DFT code", "energy_above_hull_meV_per_atom": 14, "magnetic_order": "none"}, "notes_on_the_results": {"notes": ["VASP then ran DD-RSH-CAM on two of the defect's structures and on the perfect cell, with the atoms held. Those are the states that were stable in r²SCAN or might become so, and the hybrid hasn't tested any other charge. The valence-band top is the perfect cell's highest level, moved by r²SCAN's step from its k-point to the true top, and the gap of 2.4 eV is DD-RSH-CAM's by our DFT code. These values leave out spin–orbit coupling, which narrows the ground state's gap by 0.15 eV. DD-RSH-CAM's share of exact exchange falls from 100% at short range to 15% at long range, which is the inverse of the crystal's electronic permittivity, and is half way between at 0.4 Å.", "Its levels in DD-RSH-CAM aren't settled, since at a charge of +1 a carrier has a wide orbital, which in so small a cell gains up to 0.2 eV too much by exchange with itself.", "Counting from the valence-band top, the study from r²SCAN+rVV10's energies, in HSE06's gap of 2.1 eV, has (+1/0) at 0.04 eV. That puts (+1/0) 2.10 eV below HSE06's conduction-band bottom. That study's energy at a charge of +1 isn't plain r²SCAN's, whose self-interaction tends to spread a carrier. The trapped hole's energy is taken from its orbital, as calculated in the same structure without that carrier.", "These further numbers aren't settled. By DD-RSH-CAM's own states, at +1 and 0, (+1/0) lies 0.03 eV above the valence-band top. The energy of so spread a hole depends on the cell. At its one k-point, the perfect crystal's highest filled level lies 0.28 eV below the valence-band top, and the hole gains up to 0.23 eV by exchange with itself."], "on_the_method": {"known_error": "This sort of defect wasn't checked systematically, but donors' levels deeper than 0.1 eV were 0.4 eV from measured ones on average, and anion vacancies' 0.2 eV."}}, "run_times": {"this_property": ["Our DFT code, r²SCAN DFPT permittivity and Born charges with their ground state (5 atoms, 96 k-points, further k-points of its own for the field's response): 31 s on 4 vCPUs (Intel Xeon 6975P-C).", "Our DFT code, RPA@r²SCAN dielectric matrix at one q-point with its ground state (5 atoms, 9 k-points, 660 empty bands, 150 eV screening cutoff): 12 s on 16 vCPUs (Intel Xeon).", "Our DFT code, DD-RSH-CAM single point (5 atoms, 72 k-points): 29 s on 16 vCPUs (Intel Xeon).", "Our DFT code, DD-RSH-CAM's screened stand-in single point with band energies (5 atoms, 72 k-points, bands at 5 k-points): 66 s on 16 vCPUs (Intel Xeon).", "Our DFT code, r²SCAN single point, 2 runs (5 atoms): 6 s (64 k-points) and 6 s (240 k-points) on 4 vCPUs.", "Our DFT code, r²SCAN single point with band energies, 2 runs (5 atoms, 64 k-points): 5 s (bands at 9 k-points) and 10 s (bands at 78 k-points) on 4 vCPUs.", "Our DFT code, HSE06 single point with band energies (5 atoms, 72 k-points, bands at 5 k-points): 83 s on 16 vCPUs (Intel Xeon).", "Our DFT code, r²SCAN single point with band energies (5 atoms, 135 k-points, bands at 4 k-points): 10 s on 4 vCPUs (Intel Xeon).", "Our DFT code, r²SCAN DFPT Γ-point phonons, permittivity and Born charges with their ground state (5 atoms, 96 k-points, further k-points of its own for the field's response): 27 s on 16 vCPUs (Intel Xeon).", "pydefect, finite-size charge corrections, 22 runs: 1 to 4 s each on 4 vCPUs (AMD EPYC), summing to 57 s.", "Its runs, timed or not, include those on the perfect crystal, and the semilocal search for the defect's structures."]}}